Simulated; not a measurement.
{"formula": "NiPd3O6", "space_group": "Cmmm", "property": "band gap and magnetic moments under pressure", "method": {"name": "r²SCAN+U (U = 2.4 eV on Ni), from cells of slightly less and more volume with the shape and atoms relaxed, at 0 K", "program": "dft", "known_error": "In our tests of r²SCAN on nine mostly stiff crystals without moments, the gap's dE/d ln V was on average 1.0 eV from the measured one and its dE/dP 7 meV per GPa, though a soft crystal's error per GPa can be many times that, and those tests say nothing of a magnet's slopes."}, "notes": ["The remaining notes are on the crystal's structure and ground state.", "In our tests on oxides of divalent Mn or Ni, the gap in r²SCAN with a U was mostly too narrow, by up to 1.8 eV.", "r²SCAN+U can choose the wrong magnetic order, or give one to a crystal that really has none."], "caution": "Some of these results are doubtful; see the notes after them.", "values": {"gap_slope_with_pressure_meV_per_GPa": 1.2, "gap_slope_with_log_volume_eV": -0.25, "least_direct_gap_slope_with_log_volume_eV": -0.18, "log_moment_slope_with_log_volume": 0.02, "hydrostatic_bulk_modulus_GPa": 203}, "structure": {"cell": {"a": 7.149, "b": 9.861, "c": 3.096}, "sites": [["Ni", "2a", 0, 0, 0], ["Pd", "2b", 0.5, 0, 0], ["Pd", "4f", 0.25, 0.25, 0.5], ["O", "4j", 0, 0.1474, 0.5], ["O", "8p", 0.2079, 0.3735, 0]], "relaxed_in": "r²SCAN+U (U = 2.4 eV on Ni)", "starting_structure": "a calculated one from the Alexandria database"}, "ground_state": {"method": "r²SCAN+U", "program": "dft", "energy_above_hull_meV_per_atom": 0, "band_gap_eV": 0.29, "magnetic_order": "antiferromagnetic"}, "notes_on_the_results": {"notes": ["With 1% less and more volume (steps of 0.01 in ln V), and the shape and atoms relaxed, in the same magnetic order, the pressure changes by +2.08 and −1.98 GPa, which is a bulk modulus of 203 GPa. Each 1% of volume changes a by 0.35%, b by 0.27% and c by 0.38%.", "The r²SCAN+U gap changes by +2 meV when squeezed and by −3 meV when stretched, so dE/d ln V is −0.25 eV and dE/dP is 1.2 meV per GPa.", "The least direct gap changes by +2 meV when squeezed and by −2 meV when stretched, so its dE/d ln V is −0.18 eV and its dE/dP is 0.9 meV per GPa.", "The integral of the spin density's size, which is 0.20 μB per atom, changes by −0.02% when squeezed and by +0.02% when stretched, so d ln m/d ln V is 0.02.", "A slope of under 1 eV in the volume is within the method's error, so even its sign is unsure."]}, "run_times": {"this_property": ["r²SCAN+U relaxation in a fixed cell, 6 runs (20 atoms, 192 k-points, spin-polarised): from 17 s (1 step) to 40 s (4 steps) on 16 vCPUs (AMD EPYC), summing to 2.7 min.", "r²SCAN+U single point with band energies, 3 runs (20 atoms, 192 k-points, bands at 103 k-points, spin-polarised): 29 to 33 s each on 16 vCPUs (AMD EPYC), summing to 91 s.", "Together these used 67 vCPU-minutes."]}}